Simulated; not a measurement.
{"formula": "BaTaTeO6", "space_group": "P-31c", "property": "electric field gradients and quadrupole couplings", "method": {"name": "r²SCAN", "program": "dft", "known_error": "In our tests on 74 crystals, 83 quadrupole couplings of various elements lay typically 10% from the measured ones, and within 25% four times in five, though small ones can be far off."}, "notes": ["The gradients are for atoms at rest. Vzz is the tensor's principal value of largest size. A coupling is the size of eQVzz/h, for the isotope's tabulated quadrupole moment Q (Stone, IAEA, INDC(NDS)-0833, 2021).", "Spin–orbit coupling is left out, which can move the gradients at and beside Ta and Te. In our tests it moved some heavy elements' by next to nothing, and Bi's in Bi₂Se₃ by over half."], "caution": "Some of these results are doubtful; see the notes after them.", "values": {"sites": {"Ba": {"Vzz_1e21_V_per_m2": -3.26, "asymmetry": 0.0, "isotope": "137Ba", "quadrupole_coupling_size_MHz": 18.6, "highest_NQR_line_MHz": 9.3}, "Ta": {"Vzz_1e21_V_per_m2": -1.55, "asymmetry": 0.0, "isotope": "181Ta", "quadrupole_coupling_size_MHz": 119, "highest_NQR_line_MHz": 25.5}, "Te": {"Vzz_1e21_V_per_m2": 0.38, "asymmetry": 0.0}, "O": {"Vzz_1e21_V_per_m2": 7.64, "asymmetry": 0.17, "Vzz_axis": "at 67° to its shortest bond (to Ta)", "isotope": "17O", "quadrupole_coupling_size_MHz": 4.73, "highest_NQR_line_MHz": 1.41}}}, "structure": {"cell": {"a": 5.446, "c": 11.331}, "sites": [["Ba", "2b", 0, 0, 0], ["Ta", "2c", "1/3", "2/3", 0.25], ["Te", "2d", "2/3", "1/3", 0.25], ["O", "12i", 0.0046, 0.399, 0.15]], "relaxed_in": "r²SCAN", "starting_structure": "a calculated one from the Alexandria database"}, "ground_state": {"method": "r²SCAN", "program": "dft", "energy_above_hull_meV_per_atom": 133, "magnetic_order": "none"}, "notes_on_the_results": {"notes": ["By Löwdin's projections, O's p orbital along the axis of Vzz holds 1.52 electrons, and the two across it 1.73 each on average. These counts move charge from anions to cations, so they compare only between sites with like neighbours, and to about 0.03 electron. In our tests such counts followed large changes of a gradient, but not always those of about 10%.", "At Ba, Ta and Te, a coarser mesh of k-points may change the gradient by up to a quarter, or by 0.04 × 10²¹ V/m² where it is small.", "The remaining notes are on the crystal's structure and ground state.", "By the formula's charges, its Te has a partly filled s shell, so in the real crystal those ions may split into two valences and open a gap. In our tests BaBiO₃, SrBiO₃ and BiO₂ were metals with one Bi site, but had gaps in lower forms with two."]}, "run_times": {"this_property": ["r²SCAN single point with electric field gradients, 2 runs (18 atoms): 12 s (405 k-points) and 13 s (726 k-points) on 16 vCPUs (AMD EPYC).", "r²SCAN single point (18 atoms, 405 k-points): 12 s on 16 vCPUs (AMD EPYC).", "Together these used 9.9 vCPU-minutes."]}}